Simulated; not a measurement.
{"material": "amorphous Si₀.₆Ti₀.₄O₂ on 4H-SiC", "family": "amorphous insulators on GaN and silicon carbide", "design": {"channel": "4H-SiC", "host": "Si", "guest": "Ti", "share": 0.4, "nitrogen": 0}, "what": "one cell of amorphous Si₀.₆Ti₀.₄O₂", "formula": "Ti15O74Si22", "method": "Quenched from the melt with the learned potential PET-MAD, which also gave the vibrations, and relaxed with its cell in r²SCAN (our DFT code). The gap with vibrations is from one snapshot, so its difference from the gap at rest is noisy. A gap is at Γ. It passes over one filled level for every 20 anions, and up to as many empty ones that are spread over fewer than ten atoms. The optical permittivity is from r²SCAN in VASP.", "check_against_measurements": {"summary": "Barriers for holes were compared with 18 photoemission values from three groups, mostly of simple oxides on GaN. A change of insulator within one group's values was 0.63 eV off, against 1.03 eV for predicting no change, but among the metal oxides alone it was hardly better than predicting no change. Barriers for electrons failed the same check (1.6 eV off, no better than no change), and oxynitrides, the interface's own dipole and the other properties are unchecked.", "properties": {"barrier for holes": {"bar": "missed, with an error in a change of 0.63 eV, where 0.5 was allowed and predicting no change gives 1.03", "least_change_taken_as_resolved": "0.65 eV"}}, "failed": {"barrier for electrons": "an error in a change of 1.63 eV, against a bar of 0.50 and 1.60 for predicting no change"}}, "known_limit": "Against 12 measured cases on GaN and SiC, ten of this method's conduction edges were within about 0.8 eV, as often high as low. MgO's was about 3 eV too low, and that of an oxide of Al and Ti 1.5 eV too high. So a change in the barrier for electrons between insulators was no better than predicting none.", "caveats": ["By our own rule, a cell is partly crystallised if its cations' strongest Bragg peak is over half a perfect crystal's. Glassy ones have 0.15 to 0.4 of it, and some lie between.", "The hybrid's gaps of these glasses can miss those of real films by about 2 eV either way. Silica's is 9.9 eV against a measured 8.9 (Afanas'ev and Stesmans, 2000), and MgO's barriers on GaN are 2.3 eV for holes and 0.1 for electrons, against a measured 1.2 and 2.8 (Supardan and colleagues, 2019)."], "quench_ps": 13.8, "partly_crystallised": false, "density_g_cm3": 2.384, "optical_permittivity_zz": 2.735, "gap_ev": {"r2scan": 4.116, "hse06": 5.421, "dielectric_dependent_pbe0": 7.404, "dielectric_dependent_pbe0_with_vibrations": 7.017}, "cations": {"Si": {"anions_around": 4.0, "median_bond_angstrom": 1.62}, "Ti": {"anions_around": 4.667, "median_bond_angstrom": 1.843}}, "largest_force_left_ev_angstrom": 0.044, "structure_from_learned_potential": {"lattice_angstrom": [[12.053, 0.0, 0.0], [0.0, 12.053, 0.0], [0.0, 0.0, 12.053]], "sites_fractional": [["Si", 0.5834, 0.0027, 0.1455], ["O", 0.9687, 0.4514, 0.5204], ["O", 0.9759, 0.169, 0.2121], ["Ti", 0.8926, 0.391, 0.0433], ["Ti", 0.1343, 0.8264, 0.1662], ["Ti", 0.4253, 0.522, 0.4195], ["Ti", 0.9122, 0.2223, 0.7905], ["O", 0.6076, 0.333, 0.1986], ["O", 0.3005, 0.1107, 0.7743], ["O", 0.0189, 0.3735, 0.3231], ["O", 0.1332, 0.4924, 0.9522], ["O", 0.5707, 0.2792, 0.7695], ["Ti", 0.8708, 0.8683, 0.3907], ["O", 0.3797, 0.3031, 0.8538], ["Si", 0.6628, 0.4007, 0.4839], ["O", 0.8912, 0.5539, 0.3585], ["O", 0.9023, 0.7599, 0.2758], ["O", 0.2605, 0.8763, 0.1005], ["O", 0.3789, 0.9325, 0.9227], ["O", 0.7098, 0.5107, 0.5471], ["Ti", 0.3004, 0.3171, 0.2631], ["O", 0.0906, 0.7094, 0.8959], ["O", 0.4584, 0.961, 0.1334], ["O", 0.7225, 0.5287, 0.7995], ["O", 0.5352, 0.4236, 0.4556], ["O", 0.8655, 0.9993, 0.2811], ["Si", 0.6696, 0.5089, 0.9225], ["O", 0.7524, 0.4371, 0.9934], ["Si", 0.528, 0.252, 0.1263], ["O", 0.7332, 0.3794, 0.3722], ["Ti", 0.4805, 0.6381, 0.9876], ["O", 0.7692, 0.2093, 0.7515], ["O", 0.6155, 0.105, 0.637], ["O", 0.9601, 0.851, 0.7841], ["Si", 0.6565, 0.2266, 0.6829], ["Ti", 0.2944, 0.9634, 0.7999], ["O", 0.9349, 0.5646, 0.0497], ["Si", 0.0851, 0.8066, 0.8047], ["Si", 0.1907, 0.6806, 0.3869], ["O", 0.1729, 0.2385, 0.2394], ["O", 0.8242, 0.3365, 0.1719], ["O", 0.8106, 0.8047, 0.033], ["O", 0.4031, 0.2541, 0.1717], ["Si", 0.2809, 0.3425, 0.5303], ["O", 0.9679, 0.2908, 0.6704], ["O", 0.1371, 0.7538, 0.6932], ["Ti", 0.8732, 0.6963, 0.1114], ["Si", 0.821, 0.6576, 0.3202], ["O", 0.3472, 0.6783, 0.6489], ["O", 0.7366, 0.1807, 0.3039], ["O", 0.5014, 0.5296, 0.6858], ["Si", 0.7428, 0.0515, 0.3202], ["Si", 0.3923, 0.5903, 0.738], ["O", 0.646, 0.9765, 0.2649], ["Si", 0.0392, 0.3896, 0.615], ["O", 0.3362, 0.2794, 0.6368], ["O", 0.9166, 0.3009, 0.9189], ["Si", 0.8805, 0.9587, 0.7777], ["O", 0.0162, 0.7537, 0.0958], ["O", 0.1789, 0.2939, 0.7965], ["O", 0.2229, 0.4353, 0.1916], ["O", 0.7932, 0.9577, 0.8796], ["Ti", 0.0876, 0.6203, 0.017], ["Si", 0.252, 0.7691, 0.6252], ["O", 0.5851, 0.1334, 0.1444], ["O", 0.2184, 0.7495, 0.4978], ["O", 0.6741, 0.2999, 0.5727], ["O", 0.2963, 0.5033, 0.7691], ["O", 0.1601, 0.9134, 0.8418], ["Ti", 0.6841, 0.985, 0.5836], ["Si", 0.0014, 0.4859, 0.3955], ["O", 0.306, 0.632, 0.3349], ["O", 0.7589, 0.0027, 0.4465], ["O", 0.762, 0.6324, 0.2038], ["O", 0.3222, 0.4718, 0.518], ["O", 0.305, 0.8872, 0.6676], ["Si", 0.0491, 0.2861, 0.2208], ["O", 0.0261, 0.3527, 0.1074], ["Si", 0.3839, 0.8852, 0.0495], ["Si", 0.5083, 0.3247, 0.8791], ["O", 0.5454, 0.4528, 0.9004], ["Si", 0.2999, 0.2441, 0.7621], ["O", 0.8757, 0.0192, 0.0717], ["Si", 0.9538, 0.042, 0.1802], ["O", 0.5157, 0.653, 0.4469], ["O", 0.4012, 0.4568, 0.2868], ["O", 0.3103, 0.2847, 0.4134], ["O", 0.538, 0.2645, 0.9934], ["Ti", 0.3054, 0.5531, 0.1894], ["O", 0.6326, 0.624, 0.9811], ["O", 0.5898, 0.8818, 0.5306], ["Ti", 0.6203, 0.7356, 0.5034], ["O", 0.6616, 0.9551, 0.0487], ["O", 0.067, 0.4787, 0.7125], ["O", 0.7574, 0.7333, 0.4169], ["O", 0.4051, 0.5446, 0.0751], ["O", 0.1036, 0.576, 0.3955], ["O", 0.1487, 0.3421, 0.554], ["O", 0.9498, 0.0731, 0.7829], ["Si", 0.7264, 0.3102, 0.2572], ["O", 0.4485, 0.768, 0.0519], ["O", 0.0573, 0.9598, 0.1841], ["Si", 0.7879, 0.9353, 0.01], ["O", 0.4261, 0.6573, 0.8489], ["O", 0.653, 0.7061, 0.6463], ["O", 0.9697, 0.8655, 0.479], ["Ti", 0.6473, 0.5605, 0.6753], ["O", 0.1443, 0.7758, 0.3039], ["O", 0.1979, 0.6538, 0.1181], ["Ti", 0.1687, 0.4442, 0.8165], ["O", 0.7986, 0.9464, 0.6692]]}, "structure_after_r2scan": {"lattice_angstrom": [[12.413, -0.143, -0.049], [-0.143, 11.782, -0.383], [-0.049, -0.383, 12.016]], "sites_fractional": [["Si", 0.5877, 0.9982, 0.1441], ["O", 0.9822, 0.4383, 0.5218], ["O", 0.9684, 0.1703, 0.2107], ["Ti", 0.8824, 0.3923, 0.0421], ["Ti", 0.1333, 0.8304, 0.181], ["Ti", 0.4177, 0.5198, 0.4108], ["Ti", 0.9111, 0.2207, 0.778], ["O", 0.6021, 0.3313, 0.2051], ["O", 0.3106, 0.1028, 0.765], ["O", 0.0217, 0.3789, 0.3133], ["O", 0.122, 0.4891, 0.9466], ["O", 0.6139, 0.2866, 0.7846], ["Ti", 0.866, 0.8801, 0.4023], ["O", 0.4105, 0.2957, 0.8233], ["Si", 0.6511, 0.4227, 0.4786], ["O", 0.9002, 0.5599, 0.38], ["O", 0.9053, 0.7626, 0.2885], ["O", 0.2569, 0.8891, 0.1237], ["O", 0.3656, 0.9353, 0.9413], ["O", 0.6847, 0.5492, 0.5381], ["Ti", 0.2978, 0.3086, 0.2429], ["O", 0.0783, 0.7154, 0.8997], ["O", 0.4639, 0.9579, 0.1427], ["O", 0.7138, 0.5638, 0.812], ["O", 0.5281, 0.4247, 0.4404], ["O", 0.8608, 0.0024, 0.2851], ["Si", 0.6683, 0.5301, 0.9333], ["O", 0.7529, 0.4567, 0.9932], ["Si", 0.5286, 0.2477, 0.121], ["O", 0.7286, 0.3973, 0.3734], ["Ti", 0.474, 0.6371, 0.9914], ["O", 0.7879, 0.2099, 0.6968], ["O", 0.61, 0.1217, 0.6182], ["O", 0.958, 0.8453, 0.7721], ["Si", 0.6658, 0.2411, 0.6691], ["Ti", 0.2889, 0.9627, 0.815], ["O", 0.9399, 0.5585, 0.0552], ["Si", 0.0783, 0.8063, 0.8043], ["Si", 0.1939, 0.6819, 0.3913], ["O", 0.1659, 0.2362, 0.2168], ["O", 0.8123, 0.3418, 0.1682], ["O", 0.8118, 0.7848, 0.0376], ["O", 0.4041, 0.2411, 0.1583], ["Si", 0.2835, 0.3274, 0.5124], ["O", 0.9969, 0.2857, 0.6778], ["O", 0.1355, 0.7433, 0.6975], ["Ti", 0.8779, 0.69, 0.1236], ["Si", 0.8295, 0.6567, 0.3335], ["O", 0.334, 0.6555, 0.6562], ["O", 0.738, 0.1902, 0.3064], ["O", 0.4964, 0.5196, 0.6849], ["Si", 0.7437, 0.0592, 0.324], ["Si", 0.3975, 0.5874, 0.7461], ["O", 0.6456, 0.985, 0.2661], ["Si", 0.0598, 0.3787, 0.6078], ["O", 0.3381, 0.2649, 0.616], ["O", 0.8948, 0.3022, 0.9082], ["Si", 0.8723, 0.9471, 0.7774], ["O", 0.0157, 0.7535, 0.1078], ["O", 0.2044, 0.2905, 0.7916], ["O", 0.2211, 0.429, 0.1732], ["O", 0.7924, 0.932, 0.8815], ["Ti", 0.0829, 0.6223, 0.0155], ["Si", 0.2511, 0.7555, 0.6377], ["O", 0.5911, 0.1299, 0.1242], ["O", 0.2279, 0.7505, 0.5064], ["O", 0.6648, 0.3385, 0.5799], ["O", 0.3143, 0.5026, 0.8033], ["O", 0.1517, 0.9194, 0.844], ["Ti", 0.6831, 0.992, 0.583], ["Si", 0.0064, 0.4865, 0.4015], ["O", 0.3012, 0.6303, 0.3319], ["O", 0.7594, 0.0163, 0.4504], ["O", 0.7759, 0.6178, 0.2148], ["O", 0.3225, 0.4611, 0.5084], ["O", 0.3109, 0.8708, 0.6916], ["Si", 0.0457, 0.2862, 0.2088], ["O", 0.0125, 0.3454, 0.0968], ["Si", 0.3738, 0.8874, 0.0653], ["Si", 0.5258, 0.3284, 0.8754], ["O", 0.5503, 0.4638, 0.9028], ["Si", 0.3162, 0.2368, 0.7452], ["O", 0.8751, 0.0033, 0.0746], ["Si", 0.9485, 0.037, 0.1851], ["O", 0.5095, 0.6552, 0.4417], ["O", 0.3925, 0.4529, 0.2735], ["O", 0.3106, 0.2715, 0.3897], ["O", 0.5387, 0.2734, 0.992], ["Ti", 0.2994, 0.5521, 0.1783], ["O", 0.6217, 0.6376, 0.0076], ["O", 0.6021, 0.8784, 0.5236], ["Ti", 0.6224, 0.7219, 0.507], ["O", 0.6642, 0.9356, 0.0527], ["O", 0.1061, 0.4775, 0.6974], ["O", 0.7613, 0.7359, 0.4258], ["O", 0.3951, 0.5348, 0.0639], ["O", 0.1081, 0.5766, 0.4039], ["O", 0.1549, 0.321, 0.5341], ["O", 0.9346, 0.0693, 0.7908], ["Si", 0.7216, 0.3173, 0.2576], ["O", 0.4204, 0.7608, 0.0622], ["O", 0.0518, 0.9611, 0.1989], ["Si", 0.7865, 0.9151, 0.0123], ["O", 0.4483, 0.6698, 0.8464], ["O", 0.6199, 0.7176, 0.6601], ["O", 0.9639, 0.8917, 0.4895], ["Ti", 0.6339, 0.5736, 0.6867], ["O", 0.1445, 0.778, 0.316], ["O", 0.1936, 0.6564, 0.117], ["Ti", 0.1826, 0.4413, 0.8173], ["O", 0.7889, 0.9409, 0.6697]]}, "run_times": ["r²SCAN and HSE06 on the channel's crystal in our DFT code (8 atoms): 8 s on 16 vCPUs (Intel Xeon).", "melt, quench and vibrations of the glass with PET-MAD, 6 runs (111 atoms): 844 to 1,694 s each on 4 vCPUs (AMD EPYC, Intel Xeon).", "r²SCAN relaxation of the glass in our DFT code, 6 runs (111 atoms): 128 to 650 s each on 16 vCPUs (AMD EPYC).", "levels of the glass in our DFT code, once with HSE06 and twice with dielectric-dependent PBE0, 6 runs (111 atoms): 292 to 588 s each on 16 vCPUs (AMD EPYC, Intel Xeon).", "melt and quench of the insulator on the channel with PET-MAD, 10 runs (285 atoms): 704 to 1,877 s each on 16 vCPUs (AMD EPYC, Intel Xeon).", "r²SCAN relaxation of the stack in our DFT code, 10 runs (381 atoms): 208 to 591 s each on 16 vCPUs (AMD EPYC, Intel Xeon)."]}